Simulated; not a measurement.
{"formula": "K2PdBr2Cl2", "space_group": "Cmmm", "property": "band gap", "method": {"name": "HSE06, without phonons or spin–orbit coupling, but for the values that name the coupling", "program": "dft", "known_error": "We have no test on such crystals, and in our tests on nine compounds of Pd, Pt or Ir without moments, none an oxide, fluoride or chloride, HSE06 missed the measured gap by 0.3 eV on average, either way."}, "notes": ["If this gap lies between the filled and the empty d levels of Pd, excitations within that shell can absorb light far below it.", "Coordinates of k are in the reciprocal axes of the conventional cell."], "structure": {"cell": {"a": 9.521, "b": 10.661, "c": 4.12}, "sites": [["K", "4e", 0.25, 0.25, 0], ["Pd", "2c", 0.5, 0, 0.5], ["Br", "4h", 0.2419, 0, 0.5], ["Cl", "4j", 0, 0.2828, 0.5]], "relaxed_in": "r²SCAN+rVV10", "starting_structure": "a calculated one, made by putting other elements into a structure from the Materials Project or the Crystallography Open Database and relaxing it with the learned potential PET-OMat"}, "values": {"band_gap_eV": 2.52, "gap_type": "direct", "valence_top_at": "zone-boundary point k = (0, 1, 0)", "conduction_bottom_at": "zone-boundary point k = (0, 1, 0)", "least_direct_gap_eV": 2.52, "band_gap_with_spin_orbit_eV": 2.47}, "ground_state": {"method": "r²SCAN+rVV10", "program": "dft", "energy_above_hull_meV_per_atom": 0, "band_gap_eV": 1.36, "magnetic_order": "none"}, "notes_on_the_results": {"notes": ["The gap with spin–orbit coupling is HSE06's, less the 0.05 eV that the coupling takes from the gap in r²SCAN on this structure."]}, "run_times": {"this_property": ["HSE06 single point with band energies (7 atoms, 105 k-points, bands at 7 k-points): 21 s on 16 vCPUs (Intel Xeon).", "r²SCAN single point, 2 runs (7 atoms): 7 s (48 k-points) and 13 s (192 k-points) on 4 vCPUs (Intel Xeon).", "r²SCAN single point with band energies, 2 runs (7 atoms, 48 k-points): 10 s (bands at 4 k-points) and 15 s (bands at 68 k-points) on 4 vCPUs (Intel Xeon).", "r²SCAN+SOC single point with band energies (7 atoms, 48 k-points, with a search for the band edges over many further k-points): 12 s on 16 vCPUs (Intel Xeon).", "Together these used 12 vCPU-minutes.", "Of these, the runs added for a study of the band edges with spin–orbit coupling (methods run: r²SCAN, r²SCAN+SOC) used 6.2 vCPU-minutes.", "A calculation may also rest on runs that weren't added for it."]}}